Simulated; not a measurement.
{"formula": "La2Au3Sb", "space_group": "Fmmm", "property": "Bader charges", "method": {"name": "r²SCAN, with Bader's analysis of the density", "program": "our DFT code", "known_error": "In our tests on over 100 crystals, our DFT code's and VASP's mean charges of an element differed by 0.01 e in the median, and by about 0.3 e at most, in perchlorates, where our DFT code's match a calculation with all the electrons."}, "notes": ["A Bader charge is not an oxidation state: in a salt it's usually smaller, and in an alloy it also counts how the atoms share the space.", "Our own script averages the atoms' charges, and gives any maximum of the density on a bond between two like atoms of a non-metal or metalloid to those atoms.", "Electrons between the atoms, as in an electride, count as an atom's unless the density has a maximum there.", "The values leave out spin–orbit coupling."], "caution": "The crystal's structure or ground state is in some doubt; see the notes after the results.", "structure": {"cell": {"a": 7.707, "b": 9.605, "c": 16.47}, "sites": [["La", "8f", 0.25, 0.25, 0.25], ["La", "8g", 0.2345, 0, 0], ["Au", "8i", 0, 0, 0.1657], ["Au", "16m", 0, 0.2489, 0.0832], ["Sb", "8i", 0, 0, 0.3351]], "relaxed_in": "r²SCAN", "starting_structure": "a calculated one from the Alexandria database"}, "values": {"mean_charges_e": {"La": 1.65, "Au": -0.89, "Sb": -0.65}, "mean_basin_volumes_Å3": {"La": 22.2, "Au": 26.3, "Sb": 29.2}}, "ground_state": {"method": "r²SCAN", "program": "our DFT code", "energy_above_hull_meV_per_atom": 36, "magnetic_order": "none"}, "notes_on_the_results": {"notes": ["The remaining notes are on the crystal's structure and ground state.", "Learned potentials relaxed some other structures of this formula and put them higher, and DFT didn't calculate them, so one may still be lower."]}, "run_times": {"this_property": ["Our DFT code, r²SCAN single point with Bader charges (12 atoms, 297 k-points): 17 s on 16 vCPUs (AMD EPYC)."]}}